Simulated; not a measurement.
{"formula": "MgHfPtCu", "space_group": "F-43m", "property": "optical response and colour of a metal", "method": {"name": "r²SCAN", "program": "dft", "known_error": "In our tests on 21 metals, its reflectance near 633 nm missed the measured one by 4 percentage points in the median, but by 19 to 28 in copper, TiN and AuAl₂, and in an earlier test by 38 in VN."}, "notes": ["The spectrum is that of independent particles, without local fields or spin–orbit coupling. The free electrons' damping isn't calculated, but taken as 0.1 eV. The transitions between bands are smeared by 0.1 eV, and their lifetimes, which would smooth peaks and dips, are left out.", "A reflectance is a flat surface's at normal incidence, and the colour is that of its mirror reflection in daylight. They and ε are means over polarisations. The film is free-standing and has that mean ε, and the sunlight is AM1.5G. The sphere is far smaller than the wavelength, and a value for a range is a mean over photon energy. The dip is the lowest clear local minimum from 390 to 750 nm, and its place is only rough.", "r²SCAN puts the filled d bands of Cu too high, so any transitions from them begin too low, in a true metal by some tenths of an eV.", "The lowest plasmon is taken as the first energy at which ε₁ rises through zero with an ε₂ under 2, or under 5 if that zero is sharp. The strongest peak of energy loss can lie far higher. Over 8 eV ε₁ often grazes zero, so the plasmon can be many eV wide, and another zero could have counted. Its energy hasn't been tested against measurement."], "values": {"unscreened_plasma_energy_of_free_electrons_eV": 5.23, "lowest_plasmon_eV": 13.67, "interband_onset_eV": null, "reflectance_percent": {"450 nm": 39, "550 nm": 33, "633 nm": 51, "650 nm": 55}, "permittivity_at_633_nm": {"ε1": -3.7, "ε2": 7.2}, "dip_in_reflectance": {"wavelength_nm": 560, "reflectance_percent": 32}, "interband_ε2": {"0.5 eV": 70, "0.75 eV": 39, "1 eV": 31, "1.25 eV": 22, "1.5 eV": 13, "2 eV": 6.6, "3 eV": 9.3, "5 eV": 10}, "plasmonic_quality_−ε1/ε2_at_633_nm": 0.51, "colour_CIELAB": {"L*": 68, "a*": 8, "b*": -2, "C*": 9}, "sunlight_absorbed_by_an_opaque_piece_percent": 40, "daylight_through_a_10_nm_film_percent": 47, "absorption_of_a_small_sphere_in_water_um2_per_um3": {"400 to 700 nm": 23, "700 to 1350 nm": 6.2}, "mean_interband_ε2_from_800_to_2500_nm": 33}, "structure": {"cell": {"a": 6.4}, "sites": [["Mg", "4a", 0, 0, 0], ["Hf", "4b", 0.5, 0.5, 0.5], ["Pt", "4c", 0.25, 0.25, 0.25], ["Cu", "4d", 0.75, 0.75, 0.75]], "relaxed_in": "r²SCAN", "starting_structure": "a calculated one from the Alexandria database"}, "ground_state": {"method": "r²SCAN", "program": "dft", "energy_above_hull_meV_per_atom": 33, "magnetic_order": "none"}, "notes_on_the_results": {"notes": ["The mean ε₁ first rises through zero at 2.12 eV, but with an ε₂ of 6.8 that is too damped to count as a plasmon. The lowest zero that is sharp, or has little loss, is the plasmon at 13.67 eV.", "Up to 8 eV, the mean ε₂ of the transitions between bands has local peaks of 13 at 3.6 eV and 11 at 5.6 eV. It is already over 1 at 0.3 eV, the lowest energy that is looked at, so no onset is given. A clear window, in which it stays under 1 just above the plasmon, is looked for only where the plasmon lies under 5 eV.", "Between 0.5 and 5 eV, a small sphere of it in water absorbs with its most prominent peak at 2.01 eV, where its cross-section for each volume is 31 μm² per μm³ and ε is −2.5 + 6.9i. By 5 eV that cross-section has risen further, to 40. The sphere's plasmon needs ε₁ near −3.5 and a small ε₂."]}, "run_times": {"this_property": ["r²SCAN single point with independent-particle optics (4 atoms, 1,024 k-points, 69 bands, k·p interpolation between the k-points): 26 s on 4 vCPUs (AMD EPYC)."]}}